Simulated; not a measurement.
{"formula": "Zr3TaGa2", "space_group": "Fmm2", "property": "relaxed structure and formation energy", "method": {"name": "r²SCAN", "program": "dft", "known_error": "On alloys and other crystals with few anions or none in our tests, it missed measured formation enthalpies by 0.05 eV per atom and volumes by 1.5% on average. Its competing phases and elements may have used any of our builds. Put on one zero, their energies agreed within 0.13 meV per atom in nine of ten, but about one magnetic run in fifty ended in another state."}, "notes": ["A learned potential took the relaxation's first steps, and DFT finished it. No distortion of lower symmetry was looked for, except any that an order of spins or orbitals brings, so the crystal may be unstable against one.", "The values with spin–orbit coupling rest on a further run, with no atom moved. All the others leave it out.", "The hull is built from a list of measured and predicted phases of these elements, in the same method. Most of those were relaxed by a learned potential and then loosely by DFT, which in a few left the potential's cell as it was.", "In our tests the cohesive energies of 22 transition metals missed by 0.4 eV per atom on average, and a compound carries its elements' errors in proportion.", "The states at the Fermi level are averaged over about 0.1 eV.", "A label such as Zr1 counts that element's sites, in the structure's order.", "The formation energy is relative to ω-Zr (lower in r²SCAN than its usual form), bcc Ta and α-Ga.", "Our list of phases has no other structure of this formula, so none was compared."], "structure": {"cell": {"a": 5.312, "b": 9.246, "c": 9.424}, "sites": [["Zr", "4a", 0, 0, 0], ["Zr", "8c", 0, 0.1541, 0.3472], ["Ta", "4a", 0, 0, 0.693], ["Ga", "8b", 0.25, 0.25, 0.1005]], "relaxed_in": "r²SCAN", "before_relaxation": {"source": "a calculated one from the Open Quantum Materials Database", "space_group": "Fmm2", "cell": {"a": 5.336, "b": 9.275, "c": 9.442}, "sites": [["Zr", "4a", 0, 0, 0], ["Zr", "8c", 0, 0.1541, 0.3464], ["Ta", "4a", 0, 0, 0.6929], ["Ga", "8b", 0.25, 0.25, 0.0996]]}}, "values": {"formation_energy_eV_per_atom": -0.462, "energy_above_hull_meV_per_atom": 56, "cohesive_energy_eV_per_atom": 5.58, "band_gap_eV": 0.0, "states_at_fermi_level_per_eV_per_atom": 0.71, "unenhanced_sommerfeld_coefficient_mJ_per_K2_per_mol_of_atoms": 1.68, "density_g_per_cm3": 8.53, "volume_Å3_per_atom": 19.28, "magnetic_order": "none", "formation_energy_with_spin_orbit_eV_per_atom": -0.463, "band_gap_with_spin_orbit_eV": 0.0, "states_at_fermi_level_with_spin_orbit_per_eV_per_atom": 0.71, "dimensions_of_bonding": 3, "is_polar": true, "nearest_neighbours_Å": {"Ga–Ga": 2.66, "Ta–Ga": 2.8, "Zr–Ga": 2.82}, "neighbours": {"Zr1": "4 Ga at 2.83 Å, 3 Ta (1 at 2.89 and 2 at 3.22 Å) and 8 Zr (4 at 3.34, 2 at 3.51 and 2 at 3.57 Å)", "Zr2": "4 Ga (2 at 2.82 and 2 at 2.87 Å), 7 Zr (1 at 2.85 and 6 at 3.19 to 3.57 Å) and 4 Ta (2 at 3.35, 1 at 3.51 and 1 at 3.56 Å)", "Ta": "4 Ga at 2.80 Å and 11 Zr at 2.89 to 3.56 Å", "Ga": "2 Ga at 2.66 Å, 2 Ta at 2.80 Å and 6 Zr (2 at 2.82, 2 at 2.83 and 2 at 2.87 Å)"}, "lowest_mixture_of_other_formulas": [{"formula": "Zr3Ga2", "space_group": "P4/mbm", "share_of_atoms": 0.833, "formation_energy_eV_per_atom": -0.619, "structure_is_from": "the Materials Project"}, {"formula": "Ta", "space_group": "P-42_1m", "share_of_atoms": 0.167, "formation_energy_eV_per_atom": -0.01, "lies_below_the_elements_reference": true, "structure_is_from": "the Materials Project"}], "energy_above_that_mixture_meV_per_atom": 56}, "notes_on_the_results": {"notes": ["No lower state came from starting with parallel or opposed spins."]}, "run_times": {"relaxation_and_ground_state": ["The learned potential PET-MAD, first guess at the structure, which DFT may not use (6 atoms): 17 s on 4 vCPUs (AMD EPYC).", "r²SCAN single point, 12 runs: from 6 s (6 atoms, 7×7×7 k-mesh, light settings) to 74 s (12 atoms, 160 k-points, spin-polarised, light settings) on 4 vCPUs, summing to 4.1 min.", "r²SCAN relaxation (6 atoms, 7×7×7 k-mesh, 5 steps): 10 s on 4 vCPUs (AMD EPYC).", "r²SCAN single point with band energies (6 atoms, 360 k-points, bands at 313 k-points): 7 s on 16 vCPUs (AMD EPYC).", "r²SCAN single point with density of states (6 atoms, 6×6×6 k-mesh, 12×12×12 k-mesh for the density of states): 11 s on 4 vCPUs (AMD EPYC).", "r²SCAN+SOC single point with density of states (6 atoms, 6×6×6 k-mesh, 12×12×12 k-mesh for the density of states): 50 s on 16 vCPUs (Intel Xeon).", "Together these used 34 vCPU-minutes."]}}